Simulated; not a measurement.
{"formula": "C4H7N3O5S", "space_group": "Cc", "property": "spin–orbit splittings at the band edges", "method": {"name": "r²SCAN with spin–orbit coupling", "program": "dft", "known_error": "In our tests on 11 semiconductors with no atom heavier than tellurium, r²SCAN's split-off energies were typically 5% under the measured ones (in Carrier and Wei, arXiv:cond-mat/0403409), while its gaps are usually too narrow, and its spin splittings have had only one test against measurement (Sakano et al., arXiv:1205.3005)."}, "notes": ["The bands, and so the gap, were made self-consistent with spin–orbit coupling, with no atom moved.", "Coordinates of k are in the reciprocal axes of the conventional cell.", "The remaining notes are on the crystal's structure and ground state.", "In a crystal of molecules, the gap in r²SCAN+rVV10 was typically 35 to 45% narrower than by G₀W₀ in our tests."], "values": {"r²SCAN_gap_without_the_coupling_eV": 3.94, "r²SCAN_gap_with_the_coupling_eV": 3.94, "valence_top_at": "near k = (0.01, 0.37, 0)", "conduction_bottom_at": "zone-boundary point k = (1, 0, 0)", "valence_spin_splitting_meV": 0, "conduction_spin_splitting_meV": 0, "conduction_spin_splitting_coefficient_α_eV_Å": "under 0.05"}, "structure": {"cell": {"a": 14.46, "b": 7.408, "c": 7.352, "beta": 110.24}, "sites": [["C", "4a", 0, 0.0504, 0], ["C", "4a", 0.0288, 0.3674, 0.0244], ["C", "4a", 0.3899, 0.2468, 0.2689], ["C", "4a", 0.4476, 0.0981, 0.3672], ["H", "4a", 0.0776, 0.4714, 0.1081], ["H", "4a", 0.1155, 0.1707, 0.2097], ["H", "4a", 0.1222, 0.1827, 0.6545], ["H", "4a", 0.2732, 0.3445, 0.0443], ["H", "4a", 0.2865, 0.1108, 0.0513], ["H", "4a", 0.3817, 0.4703, 0.7733], ["H", "4a", 0.4263, 0.0382, 0.8173], ["O", "4a", 0.0203, 0.1069, 0.556], ["O", "4a", 0.1881, 0.2464, 0.711], ["O", "4a", 0.2028, 0.4273, 0.4429], ["O", "4a", 0.2121, 0.1004, 0.4337], ["O", "4a", 0.3438, 0.272, 0.6685], ["N", "4a", 0.0547, 0.1959, 0.0882], ["N", "4a", 0.3114, 0.2332, 0.1119], ["N", "4a", 0.4185, 0.4142, 0.3427], ["S", "4a", 0.2386, 0.2633, 0.5546]], "relaxed_in": "r²SCAN+rVV10", "starting_structure": "a measured one from the Crystallography Open Database"}, "ground_state": {"method": "r²SCAN+rVV10", "program": "dft", "energy_above_hull_meV_per_atom": 96, "magnetic_order": "none"}, "notes_on_the_results": {"notes": ["Without the coupling, neither edge is a threefold level that lies clear of the other bands, so no split-off energy is given.", "Spins at the valence edge: the band's two branches lie within 1 meV of each other. The edge is a valley away from the k-points at which time reversal makes them meet, so it has no linear coefficient.", "Spins at the conduction edge: the band's two branches lie within 1 meV of each other. Near the zone-boundary point k = (1, 0, 0) they have no splitting that is linear in k, or one with a coefficient under 0.05 eV Å."]}, "run_times": {"this_property": ["r²SCAN single point (40 atoms, 24 k-points): 20 s on 4 vCPUs (Intel Xeon).", "r²SCAN single point (40 atoms, 120 k-points): 11 s on 16 vCPUs (AMD EPYC).", "r²SCAN single point with band energies, 2 runs (40 atoms, 24 k-points): 9 s (bands at 20 k-points) and 22 s (bands at 63 k-points) on 16 vCPUs (AMD EPYC).", "r²SCAN+SOC single point with band energies (40 atoms, 24 k-points, with a search for the band edges over many further k-points): 58 s on 16 vCPUs (AMD EPYC).", "Together these used 28 vCPU-minutes."]}}